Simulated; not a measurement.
{"film": "amorphous In–Zn oxide (In:Zn = 1:3)", "defect": "a doubly ionised oxygen vacancy", "series": "Oxygen vacancies in whole cells of amorphous In–Ga–Zn oxides, from film to film", "method": "Plane-wave PAW DFT in our DFT code, at the one k-point (¼, ¼, ¼) and at the film's own fixed lattice. r²SCAN found the structures, with the middle of a smooth cutoff at 330 eV in the searches and then at 540 eV. HSE06, DD-PBE0 and HISS are single points at those structures, at 510 eV. DD-PBE0 has 1/ε∞ = 0.252 of exact exchange, by the film's calculated ε∞, and HISS is a double range-separated hybrid. An even number of electrons was relaxed without spin, and then tested for a lower magnetic state in r²SCAN, but not in the hybrids. \"HSE06, relaxed\" has each structure converged again in HSE06. The search alone was at the k-point (½, ½, ½). A site is named by the metals about its O in the perfect film. A vacancy's site is the O's place that is left over when all O are matched to those by the least movement. The vacancy was relaxed at every O, and again with each near O halfway into it. Further starts came from a learned potential, which relaxed nine hard shakes at every O, and annealed the 16 lowest sites for 16 ps at up to 900 K. The neutral vacancy was relaxed at every O and about the lowest ionised forms, with metals drawn together, but had no anneal of its own, which may raise the level. A neutral form counts only if it keeps its electrons, though one that gives them to the conduction band may lie lower. A minimum or a hop wasn't kept if its atoms that move over 0.5 Å (16 or more, for a neutral form) form a chain across the cell, and so join their own images. A glass can relax for good when it's disturbed. So at low or limiting minima the defect was undone and the film relaxed, and any gain of over 0.05 eV was added back there, and at each minimum that is nearer to that film than to the first. That test can miss a gain, so a low site may still owe some of its depth to one. It can also find a gain that a form hadn't taken, which puts that form too high. A vacancy's O was put back in its own place and in other holes, 24 of them for the lowest sites. A minimum's chain across the cell was counted from the first film. But once the search had ended, up to two refused minima of charge +2 were tested further, if they lay over 0.05 eV under the lowest and had no chain as counted from a film that had relaxed for good. Each was kept if it stayed that low after more tests for a gain, and also after allowing for its change against plain vacancies in a cell four times as large. A gain that those tests found was also added back at any kept minimum that is nearer to its film than to every earlier one. The table's energies are r²SCAN single points at 540 eV on the search's structures. An O's lowest minimum may also be one that the search for hops came upon, and the low sites were searched hardest. The cell's lowest were relaxed again at 540 eV. A linear fit of ours, of the hybrids' energies to interatomic distances, then picked any further minima of charge +2 that a hybrid might put under the lowest, and up to three of those were converged too. One was passed over if it lay in another relaxed film, or if its own or a neighbour's undoing showed a gain in r²SCAN, or by that fit one of over half its depth in a hybrid. No value is the fit's. A formation energy has the Fermi level at the same method's conduction edge, with the atoms at rest, counts O from ½O₂ and H from ½H₂, and has Kumagai and Oba's correction for a charge's images, as the mean over the cell's converged structures at that charge. The level is the Fermi level at which the lowest forms that were found at the two charges tie, wherever they lie in the cell. It's counted from that edge, so one in the gap is negative. Lengths, charges and harmonic wavenumbers are r²SCAN's. In, Ga and Zn count as bonded to O within 2.65, 2.35 and 2.5 Å, and to H within 2.45, 2.2 and 2.25. A bond to O is broken or made if it passes that by 0.15 Å on both sides.", "film's_making": "The film is modelled by 7 cubic, periodic and stoichiometric cells of 153 atoms, with no surface and no hydrogen of their own. A learned potential cooled each from a melt, at 30 K/ps from 1,900 to 700 K, at no pressure. Most compositions were cooled more slowly, but those like this one then tend to crystallise. 3 more of this film's cells were dropped for beginning to crystallise. r²SCAN relaxed the cells to zero pressure, though a cube keeps a shear stress of about 1 GPa, and aged them: it put a vacancy (neutral, and +2) or a proton at each O, or a hydride beside each metal atom, relaxed, undid that and relaxed again, and kept any form that was over 0.04 eV lower with no O–O or metal–metal bond. A wider search can still find lower ones. A sputtered or ALD film isn't made so, and its structure may differ.", "known_errors": "In six cells of different compositions, r²SCAN's search for the ionised vacancy went on with more starts at every O, about 65% more hops and a longer anneal at 1,000 K, which lowered the lowest site in two, by 0.05 and 0.15 eV (2 and 10% of the long-range barrier). None of those cells was of lowered density. A minimum that is nearer to several relaxed films than to the first takes the greatest of their gains, which may be too much. At the search's own sites every method takes r²SCAN's gain, which the lowest has in about a third of the cells. Some of a site's depth in a hybrid may be a gain of the film's that r²SCAN lacks. The remaining tests were of defects at single sites in such films. Forms in five compositions were relaxed again in cells eight times as large, in r²SCAN at the lower cutoff and with no new search. Some bare vacancies then gave their electrons to the band, and fell by 0.4 to 1.5 eV (30% of r²SCAN's gap or more), so the small cell can hold forms that a film wouldn't. They were all three neutral ones whose filled level lay within 0.3 eV of the conduction edge, three of 13 from there to 0.7, and seven of nine at +1 within 0.6, but none of 13 deeper forms. With electrons kept at the defect, 39 levels moved by 0.05 eV (root mean square; 4% of that gap), and 81 formation energies by 0.06, but 20 others, in which more than five atoms move over 0.5 Å, by 0.18 (15%). At the same structures, 16 r²SCAN levels differed in VASP by 0.04 eV, and 40 formation energies by 0.07 (root mean squares; 3 and 5% of the gap). From each method's conduction edge, 29 levels lay on average 0.57 eV higher in r²SCAN than in the RPA with G₀W₀'s edge, and 0.40 higher in HSE06 (19 and 14% of G₀W₀'s gap). DD-PBE0's and HISS's differed from the RPA's by 2 and 5% of it (root mean squares), though their gaps are 17% wider.", "lab_check": "We found no measured thermodynamic level or formation energy of this defect in an amorphous film, so those and their trends with composition are unchecked. In crystalline ZnO, each method makes the vacancy deep, with no stable +1 charge, as is observed. Its filled level's depth there was 32% (1.0 eV) less than its absorption peak's energy in HSE06, which misses our bar of 0.8 eV, and 9 to 11% less in DD-PBE0 and HISS. With no bar set, 53 neutral vacancies' filled levels in amorphous InGaZnO₄ were compared with the mean optical depths of states in two sorts of transistor, which were put down to vacancies only by comparison with DFT. On average HSE06's were 17 and 31% too shallow, DD-PBE0's 36 and 13% too deep, and HISS's within 15%. HSE06's gap of amorphous InGaZnO₄ is 21% under measured ones, and DD-PBE0's and HISS's are 8 to 9% over.", "cell": {"name": "cell 1", "atoms": "In18 Zn54 O81", "side_Å": 12.35, "film's_density_g/cm³": 6.03, "defects_per_cm³": "5e+20"}, "table_in_r²SCAN": {"columns": "the O that was taken out and its metals; after a plain relaxation, the O whose place is vacant, the furthest move of an atom in Å and the energy; and the energy of the lowest minimum that was found with the first O's place vacant. Energies are in eV, over the table's lowest.", "rows": ["72 Zn3 72 1.3 1.55 1.23", "73 InZn3 73 0.9 1.87 1.73", "74 InZn3 74 0.6 1.34 1.34", "75 Zn4 75 0.8 1.08 1.08", "76 InZn3 76 1.1 2.15 1.85", "77 In2Zn2 77 0.8 2.28 2.28", "78 InZn3 78 0.7 2.18 2.18", "79 Zn4 79 0.6 1.99 1.85", "80 InZn3 80 1.1 0.89 0.76", "81 In2Zn2 81 0.7 1.69 1.69", "82 Zn4 82 0.6 1.49 1.45", "83 Zn4 83 1.1 1.19 0.95", "84 In4 84 0.6 1.54 1.54", "85 InZn3 85 0.8 1.91 1.49", "86 In2Zn2 86 0.8 1.57 1.38", "87 In2Zn2 87 1.1 1.43 1.41", "88 InZn2 88 1.3 0.69 0.38", "89 InZn3 89 1.2 2.40 2.40", "90 Zn4 90 0.7 2.67 2.67", "91 InZn3 91 1.1 1.22 1.16", "92 Zn4 92 1.2 1.20 0.89", "93 InZn3 93 1.2 1.70 1.70", "94 In2Zn 94 0.5 1.38 1.35", "95 Zn4 95 0.6 2.37 1.54", "96 Zn4 115 1.8 1.27 1.78", "97 Zn4 97 0.8 1.58 1.58", "98 In3Zn 98 0.6 1.64 1.32", "99 InZn3 99 0.8 2.08 2.04", "100 In2Zn2 100 0.8 1.32 0.84", "101 Zn4 101 0.8 1.43 1.35", "102 In2Zn2 105 2.2 1.79 2.47", "103 Zn3 103 0.8 1.08 1.08", "104 In2Zn2 104 0.6 1.94 1.94", "105 Zn4 105 1.1 1.38 0.98", "106 InZn3 106 0.9 3.13 2.79", "107 Zn4 107 1.4 1.95 1.75", "108 Zn3 108 0.6 1.46 1.27", "109 InZn3 109 1.4 1.02 0.84", "110 Zn4 110 1.0 1.19 1.19", "111 InZn3 111 0.6 1.41 0.92", "112 InZn3 112 1.3 1.27 1.18", "113 InZn3 113 0.4 2.19 1.89", "114 Zn4 114 0.8 2.11 1.96", "115 InZn3 115 1.2 0.63 0.00", "116 InZn3 116 1.1 1.61 1.55", "118 InZn3 118 0.7 1.67 1.54", "119 In3Zn2 119 0.8 1.27 0.58", "120 In2Zn2 120 0.7 2.63 2.63", "121 Zn4 88 2.3 0.69 none", "122 In2Zn2 122 1.4 1.45 1.45", "123 In3Zn 123 0.5 2.29 2.29", "124 Zn4 124 0.6 1.32 1.11", "125 InZn3 125 0.9 1.52 1.26", "126 In2Zn2 126 0.7 1.41 1.16", "127 In2Zn2 127 0.5 1.62 0.68", "128 InZn3 128 1.5 2.24 1.75", "129 In3Zn 129 1.1 1.00 0.82", "130 In3Zn 130 0.8 1.29 0.80", "131 In2Zn 131 0.9 1.71 1.47", "132 InZn3 132 1.1 0.64 0.64", "133 In2Zn2 129 2.3 1.00 none", "134 In2Zn2 101 1.8 1.41 1.89", "135 In3Zn 135 0.8 2.50 1.98", "136 In2Zn2 136 1.0 1.11 0.84", "137 InZn3 137 0.9 1.56 1.25", "138 InZn3 119 2.0 0.58 none", "139 InZn3 139 0.6 2.03 1.65", "140 InZn3 140 0.8 1.28 1.28", "141 InZn3 141 0.6 1.38 1.03", "142 InZn3 142 1.0 1.01 0.85", "143 InZn3 143 0.5 2.19 1.79", "144 InZn3 144 0.8 1.44 1.44", "145 InZn3 145 1.2 1.65 1.65", "146 In2Zn2 146 0.9 1.44 1.44", "147 InZn2 147 0.4 2.92 2.60", "148 In2Zn2 148 0.7 2.02 1.58", "149 In2Zn2 149 1.2 1.23 1.23", "150 InZn3 150 1.0 2.12 1.71", "151 InZn3 151 1.1 1.52 1.27", "152 In2Zn2 152 0.7 1.97 1.97"], "after_a_plain_relaxation": {"mean_eV": 1.61, "standard_deviation_eV": 0.52, "mean_by_metals_eV": {"Zn3": "1.36 at 3 sites", "Zn4": "1.56 at 16 sites", "InZn3": "1.62 at 32 sites", "In2Zn2": "1.64 at 19 sites", "In3Zn": "1.75 at 5 sites"}}}, "cell's_gap_eV": {"r²SCAN": 0.95, "HSE06": 2.07, "DD-PBE0": 2.78, "HISS": 2.97, "HSE06, relaxed": 2.12}, "lowest_at_charge_+2": [{"site": "O 115 (InZn3)", "its_metals_in_the_perfect_film_(and_how_many_O_each_has)": "Zn at 1.95 Å (4 O), Zn at 1.97 Å (4 O), In at 2.09 Å (4 O), Zn at 2.17 Å (5 O)", "film's_change": {"furthest_move": "Zn by 1.90 Å", "move_over_0.5_Å": "15 Zn, 12 O and 3 In", "bonds_broken": "2 In–O and 19 Zn–O", "bonds_made": "3 In–O and 21 Zn–O"}, "atoms_within_3.5_Å_xyz": "O 1.39 0.40 -0.48; Zn 1.46 0.10 1.44; Zn 0.20 1.65 -1.21; O 0.37 -1.65 1.33; Zn -1.46 -1.12 1.20; In 1.08 -2.18 -0.62; O -1.12 2.56 -0.21; O -2.79 -0.90 -0.24; Zn -2.70 1.15 0.25; O -0.48 -2.17 -1.98; O -2.08 0.61 2.05; O 0.81 1.07 3.01; Zn 3.16 0.34 -1.26", "formation_energy_eV": {"r²SCAN": 1.35}, "notes": ["The site and the change that are given are counted from the first film, by which this form spans the cell. It lies nearer to a film that has itself relaxed, in which it's the vacancy of an O on InZn3, 3.6 Å from that site, and moves no atom by over 0.5 Å. It was kept after the search had ended, so no hop from it or neutral form about it was tried, and the barrier and D take the search's way across, which wasn't sought in its own film.", "In r²SCAN at the search's settings it lies 0.59 eV (40% of the long-range barrier) under the lowest site that the search kept. Relaxed again in a cell four times as large, where its form may change, it rises by 0.06 eV (4%) against plain vacancies, which isn't included.", "Its own film has gained 0.79 eV in the search's r²SCAN, and at the higher cutoffs 0.79 eV in r²SCAN, 0.82 eV in HSE06, 0.83 eV in DD-PBE0 and 0.90 eV in HISS. Each method had its own gain added back, with HSE06's for relaxed HSE06. A further 0.19 eV was added in every method, for a lower film that its own or another minimum's test found. For D that gain is a free energy, with both films' vibrations, and is never under zero. The search's own sites lack those corrections, so their shares of the time don't quite compare, and for D at the edge the neutral form has the vibrations of the lowest of them."]}, {"site": "O 88 (InZn2)", "its_metals_in_the_perfect_film_(and_how_many_O_each_has)": "Zn at 1.98 Å (4 O), Zn at 2.00 Å (5 O), In at 2.08 Å (4 O)", "film's_change": {"furthest_move": "Zn by 1.85 Å", "move_over_0.5_Å": "8 Zn, 8 O and 1 In", "bonds_broken": "10 Zn–O", "bonds_made": "1 In–O and 12 Zn–O"}, "formation_energy_eV": {"r²SCAN": 1.73}, "notes": ["The site and the change that are given are counted from the first film, by which this form spans the cell. It lies nearer to a film that has itself relaxed, in which it's the vacancy of an O on InZn3, 6.6 Å from that site, and moves 8 atoms by over 0.5 Å. It was kept after the search had ended, so no hop from it or neutral form about it was tried, and the barrier and D take the search's way across, which wasn't sought in its own film.", "In r²SCAN at the search's settings it lies 0.22 eV (15% of the long-range barrier) under the lowest site that the search kept. Relaxed again in a cell four times as large, where its form may change, it falls by 0.48 eV (33%) against plain vacancies, which isn't included.", "Its own film has gained 0.20 eV in the search's r²SCAN, and at the higher cutoffs 0.19 eV in r²SCAN, 0.07 eV in HSE06, 0.08 eV in DD-PBE0 and −0.03 eV in HISS. Each method had its own gain added back, with HSE06's for relaxed HSE06. A further 0.15 eV was added in every method, for a lower film that its own or another minimum's test found. For D that gain is a free energy, with both films' vibrations, and is never under zero. The search's own sites lack those corrections, so their shares of the time don't quite compare, and for D at the edge the neutral form has the vibrations of the lowest of them."]}], "lowest_at_charge_0,_from_201_starts": [{"site": "O 115 (InZn3)", "trapped_electrons": {"of_the_highest_filled_level": "In with 3 O has 18% (and gains 0.69 e), Zn with 3 O has 14% (and gains 0.32 e)", "closest_of_those_metals": "In–Zn at 2.62 Å, against 3.56 in the perfect film"}, "film's_change": {"furthest_move": "In by 0.86 Å", "move_over_0.5_Å": "1 In"}, "atoms_within_3.5_Å_xyz": "In 0.67 -1.03 -0.67; Zn 0.24 1.51 -1.10; Zn 1.60 0.74 1.21; O 0.24 -1.98 1.17; Zn -1.48 -1.23 1.42; O 2.11 1.80 -0.32; O -1.13 2.56 -0.17; Zn -2.63 1.12 0.29; O -1.98 0.59 2.07; O -2.82 -0.94 -0.09; O -0.43 -2.31 -1.89; O 2.81 -1.18 -1.10; O 0.80 1.06 2.96; Zn 1.56 -1.74 2.57; O 2.96 -0.52 1.75", "formation_energy_eV": {"r²SCAN": 2.76, "HSE06": 2.47, "DD-PBE0": 2.48, "HISS": 2.76, "HSE06, relaxed": 2.48}}, {"site": "O 88 (InZn2)", "trapped_electrons": {"of_the_highest_filled_level": "In with 3 O has 20% (and gains 0.72 e), Zn with 3 O has 11% (and gains 0.26 e)", "closest_of_those_metals": "In–Zn at 2.76 Å, against 3.16 in the perfect film"}, "film's_change": {"furthest_move": "Zn by 0.34 Å"}, "atoms_within_3.5_Å_xyz": "In 0.81 0.42 -1.57; Zn 1.50 0.51 1.10; Zn -1.68 1.56 -0.26; O -0.19 2.29 -1.28; O -2.82 0.40 0.86; O 0.68 0.59 2.84; Zn 2.43 -1.74 -0.44; O 2.40 -1.20 1.44; O 1.03 -2.39 -1.74; Zn -0.38 -3.10 -0.34; Zn -2.40 -1.33 1.56; O -0.51 0.03 -3.20; Zn 1.32 2.99 -0.18; O 2.82 1.85 0.36", "formation_energy_eV": {"r²SCAN": 2.85, "HSE06": 2.63, "DD-PBE0": 2.65, "HISS": 3.01, "HSE06, relaxed": 2.63}}], "level_(+2/0)_from_the_conduction_edge_eV": {"r²SCAN": 0.7, "HSE06": 0.47, "DD-PBE0": 0.16, "HISS": 0.12, "HSE06, relaxed": 0.45}, "methods_agree_on_its_sign": true, "notes": ["The defect was undone at 50 minima of charge +2, and gains of up to 0.98 eV were added back at 13 of all 544."], "run_times": ["rough r²SCAN relaxations of a search, in our DFT code, 82 runs (152 to 153 atoms): 40 to 483 s each on 8 vCPUs (AMD EPYC, Intel Xeon).", "relaxations with a learned potential, and not DFT, 2 runs (152 atoms): 48 to 49 s each on one shared H100.", "anneals by molecular dynamics, and relaxations with a learned potential, and not DFT, 2 runs (152 atoms): 303 to 312 s each on one shared H100.", "r²SCAN single points at the search's sites, with the search for lower states, in our DFT code, 6 runs (152 atoms): 38 to 90 s each on one H200.", "r²SCAN single points at the search's sites, with the search for lower states, in our DFT code (152 atoms): 12 s on one H100.", "rough r²SCAN relaxations of a search, in our DFT code, 26 runs (152 atoms): 9 to 66 s each on one H200.", "r²SCAN relaxation and single point, in our DFT code, 13 runs (152 to 153 atoms): 12 to 22 s each on one H200.", "single points in HSE06, DD-PBE0, HISS, with the search for lower states, in our DFT code, 22 runs (152 to 153 atoms): 32 to 60 s each on one H200.", "HSE06 relaxation and single point, in our DFT code, 13 runs (152 to 153 atoms): 17 to 34 s each on one H200.", "single points in r²SCAN, HSE06, DD-PBE0, HISS, with the search for lower states, in our DFT code (153 atoms): 107 s on one H200.", "single points in HSE06, with the search for lower states, in our DFT code (153 atoms): 33 s on one H200.", "the whole cell's rough r²SCAN force constants, by finite differences, in our DFT code, 18 runs (152 atoms): 90 to 157 s each on one H200.", "r²SCAN saddle search and single point, in our DFT code, 9 runs (152 atoms): 11 to 18 s each on one H200.", "HSE06 saddle search and single point, in our DFT code, 9 runs (152 atoms): 22 to 36 s each on one H200.", "the molecule O₂ in each method, in our DFT code (2 atoms): 72 s on one H200.", "r²SCAN relaxation and single point, in our DFT code, 4 runs (152 to 153 atoms): 379 to 398 s each on 8 vCPUs (Intel Xeon).", "single points in HSE06, DD-PBE0, HISS, with the search for lower states, in our DFT code, 4 runs (152 to 153 atoms): 36 to 49 s each on one H100.", "HSE06 relaxation and single point, in our DFT code, 2 runs (152 atoms): 21 to 22 s each on one H100.", "the whole cell's rough r²SCAN force constants, by finite differences, in our DFT code, 5 runs (152 to 153 atoms): 105 to 121 s each on one H100."]}